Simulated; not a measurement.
{"formula": "Pd2AuSb", "space_group": "P4/mmm", "property": "plasma frequency and Fermi velocity", "method": {"name": "r²SCAN", "program": "The DFT code and BoltzTraP2 26.3.1", "known_error": "In our tests on 28 metals, its plasma frequencies missed the measured ones by 13% in the median and were mostly too high, most of all in the magnets Fe and FeSn, at 1.7 and 2.6 times the measured."}, "notes": ["BoltzTraP2 interpolated the bands from 660 irreducible k-points. The sums over the Fermi surface are at 300 K, without spin–orbit coupling. The plasma frequency is Drude's, unscreened. All electrons are taken to have one mean free path λ, which isn't calculated. Correlations that make electrons heavier are left out."], "values": {"plasma_frequency_eV": 5.46, "rms_fermi_velocity_1e5_m_per_s": 7.23, "resistivity_times_mean_free_path_1e-16_ohm_m2": 12.8, "lowest_plasma_frequency_eV": 5.23, "highest_plasma_frequency_eV": 5.57, "resistivity_times_mean_free_path_along_best_axis_1e-16_ohm_m2": 12.5, "resistivity_times_mean_free_path_along_worst_axis_1e-16_ohm_m2": 13.0}, "structure": {"cell": {"a": 3.453, "c": 5.863}, "sites": [["Pd", "2g", 0, 0, 0.2526], ["Au", "1c", 0.5, 0.5, 0], ["Sb", "1d", 0.5, 0.5, 0.5]], "relaxed_in": "r²SCAN", "starting_structure": "a calculated one from the Alexandria database"}, "ground_state": {"method": "r²SCAN", "program": "dft", "energy_above_hull_meV_per_atom": 106, "magnetic_order": "none"}, "notes_on_the_results": {"notes": ["The plasma frequency is 5.57 eV in the ab plane and 5.23 along c, with a root mean square of 5.46. On their own k-mesh, these sums have 0.38 states per eV and atom at the Fermi level.", "The resistivity times λ is 13.0 × 10⁻¹⁶ Ω m² in the ab plane and 12.5 along c, with a harmonic mean of 12.8."]}, "run_times": {"this_property": ["r²SCAN single point with band energies, 5 runs (4 atoms, 640 k-points): from 5 s (bands at 108 k-points) to 17 s (bands at 276 k-points) on 4 vCPUs, summing to 52 s.", "BoltzTraP2, band interpolation and Boltzmann transport, 3 runs (4 atoms, 4 bands): from 9 s (108 irreducible k-points) to 12 s (660 irreducible k-points) on 4 vCPUs (Intel Xeon), summing to 32 s.", "Together these used 5.6 vCPU-minutes."]}}